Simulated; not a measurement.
{"material": "ScRe₂ on Si(110)", "family": "metallic compounds on silicon and germanium", "design": {"semiconductor": "Si", "face": "(110)", "contact": "ScRe2"}, "name": "ScRe₂ on Si(110)", "semiconductor": "Si", "semiconductor_face": "(110)", "contact": "ScRe2", "contact_structure": "relaxed from COD 1522214", "contact_space_group": "P6_3/mmc", "spin": "none, so any magnetic order is left out", "terminating_element": null, "segregated_element": null, "method": "Periodic cells of alternating semiconductor and contact, each with two interfaces and its own orientation of the contact, which takes the strain. The learned potential PET-MAD chose each cell's endings and arrangement. Our DFT code then relaxed all but the semiconductor's middle in r²SCAN (PAW, 480 eV). A barrier joins r²SCAN's Fermi level to the bulk's HSE06 band edges through the electrostatic potential in that middle, with spin–orbit coupling in the valence edge. It and the interface energy are means of the cell's two interfaces. The interface energy is against the bulk semiconductor and the strained contact, whose strain energy is the learned potential's, at the chemical potentials given, which are in the middle of any range that is left free, and against the pure element for any added atoms. That with no reservoir has each cell at the potentials that favour it least, of those that the two crystals allow. A relaxation has settled once its forces are under 0.12 eV/Å and the next step promises under 0.03 eV, or once they are under 0.35 eV/Å and two steps have gained under 0.03 eV.", "check_against_measurements": {"summary": "This method failed its comparison with measurements on such contacts. Against published barriers of 12 compound contacts on Si and Ge, half of them sputtered nitrides and most with one reading, it was 0.30 eV off (root mean square). The difference between two contacts was 0.36 eV off, which is worse than the 0.26 eV of predicting none, and had the right sign in only 7 of 18 pairs that differ by 0.2 eV or more. Three of the nitrides, including the worst miss, had an amorphous layer at the interface, which the calculation lacks, but it fails without them too. SiGe and interface energies are unchecked. So these values are this method's, and aren't known to be a real contact's.", "properties": {}}, "notes": ["every interface is clean and at 0 K; the search lets the outer 3 to 4 Å of each crystal mix, which for a reactive metal can take up most or all of the contact, as that may be only 11 Å thick", "the search is short and can miss the lowest arrangement, and the barriers have no image lowering or band bending", "the k-mesh is shifted to leave out the zone's centre, so states at a band's very edge aren't sampled; a negative barrier means that the Fermi level lies in the band, and its size is rough", "VASP supplied the band edges' small steps from the k-mesh to the true extrema, and the spin–orbit shift"], "electron_barrier_eV": 0.31, "hole_barrier_eV": 0.81, "hse06_band_gap_eV": 1.12, "interface_energy_J_per_m2": 0.13, "interface_energy_with_no_reservoir_J_per_m2": 0.5, "values_are": "means over the cells", "cells_without_a_result": 0, "barrier_standard_error_eV": 0.11, "barrier_standard_error_is": "from these cells' scatter", "chemical_potentials_against_the_elements_eV": {"Si": 0.0, "Sc": -0.59, "Re": -0.3}, "cells": [{"contact_face": "(10-11)", "contact_strains_percent": [3.3, -0.9], "area_angstrom2": 104.6, "formula": "Re55Sc34Si131", "electron_barrier_eV": 0.41, "hole_barrier_eV": 0.71, "interface_energy_J_per_m2": 0.21, "rough_electron_barriers_at_the_semiconductors_upper_and_lower_faces_from_the_field_in_its_middle_eV": [0.47, 0.36], "k_mesh": [6, 2, 1], "largest_force_eV_per_angstrom": 0.106, "relaxation_settled": true, "thickest_mixed_layer_angstrom": 0.8, "contact_atoms": 89, "contact_atoms_over_3.6_angstrom_from_the_semiconductors": 58, "structure_from_the_learned_potential": {"lattice_angstrom": [[0.0, 5.44, 0.0], [-19.232, 0.0, 0.0], [5.554, -0.037, 39.179]], "species": ["Re", "Re", "Re", "Re", "Re", "Re", "Sc", "Sc", "Sc", "Sc", "Re", "Re", "Re", "Re", "Re", "Re", "Sc", "Sc", "Sc", "Sc", "Si", "Si", "Si", "Si", "Si", "Si", "Sc", "Si", "Si", "Si", "Si", "Si", "Si", "Si", "Si", "Si", "Si", "Si", "Si", "Si", "Si", "Si", "Si", "Si", "Si", "Si", "Si", "Si", "Si", "Si", "Si", "Si", "Si", "Si", "Si", "Si", "Si", "Si", "Si", "Si", "Si", "Si", "Si", "Si", "Si", "Si", "Si", "Si", "Si", "Si", "Si", "Si", "Si", "Si", "Si", "Si", "Si", "Si", "Si", "Si", "Si", "Si", "Si", "Si", "Si", "Si", "Si", "Si", "Si", "Si", "Si", "Si", "Si", "Si", "Si", "Si", "Si", "Si", "Si", "Si", "Si", "Si", "Si", "Si", "Si", "Si", "Si", "Si", "Si", "Si", "Si", "Si", "Si", "Si", "Si", "Si", "Si", "Si", "Si", "Si", "Si", "Si", "Si", "Si", "Si", "Si", "Si", "Si", "Si", "Si", "Si", "Si", "Si", "Si", "Si", "Si", "Si", "Si", "Si", "Si", "Si", "Si", "Si", "Si", "Si", "Si", "Sc", "Si", "Si", "Si", "Si", "Re", "Si", "Si", "Sc", "Sc", "Sc", "Sc", "Re", "Re", "Re", "Re", "Re", "Re", "Sc", "Sc", "Sc", "Sc", "Re", "Re", "Re", "Re", "Re", "Re", "Re", "Re", "Re", "Re", "Sc", "Sc", "Sc", "Sc", "Re", "Re", "Re", "Re", "Re", "Re", "Sc", "Sc", "Sc", "Sc", "Re", "Re", "Re", "Re", "Re", "Re", "Re", "Re", "Re", "Re", "Sc", "Sc", "Sc", "Sc", "Re", "Re", "Re", "Re", "Re", "Re", "Sc", "Sc", "Sc", "Sc", "Re", "Re", "Re", "Re"], "cartesian_positions_angstrom": [[-0.608, 3.809, -15.613], [-10.237, 1.108, -15.563], [-12.507, 2.537, -15.387], [-12.525, 5.146, -15.388], [-2.898, 2.377, -15.28], [-2.895, 5.214, -15.273], [-15.182, 3.835, -14.835], [-5.567, 1.015, -14.606], [-10.04, 3.828, -14.095], [-0.4, 1.097, -14.084], [-16.607, 1.121, -13.908], [-7.023, 3.771, -13.813], [-14.038, 1.112, -13.754], [-4.446, 3.767, -13.586], [-11.372, 1.162, -13.29], [-1.718, 3.818, -13.271], [-17.96, 3.864, -13.21], [-8.468, 1.128, -13.063], [-12.838, 4.027, -12.718], [-3.133, 1.138, -12.475], [-15.378, 2.675, -12.342], [-5.844, 2.197, -12.184], [-15.438, 5.031, -12.193], [-17.845, 1.323, -11.823], [-8.381, 4.006, -11.686], [-0.648, 5.17, -11.614], [-5.845, 4.991, -11.528], [-10.571, 5.031, -11.577], [-0.752, 2.396, -11.58], [-13.161, 1.698, -11.558], [-10.535, 2.58, -11.521], [-3.34, 3.863, -11.391], [-5.759, 1.576, -9.79], [-7.812, 0.131, -9.716], [-15.384, 5.307, -9.758], [-3.74, 0.124, -9.677], [-1.801, 1.562, -9.605], [-17.318, 1.153, -9.558], [-9.715, 1.552, -9.525], [-11.409, 5.387, -9.391], [-13.432, 1.089, -9.398], [-0.089, 5.414, -9.366], [-7.684, 4.214, -7.745], [-5.763, 2.841, -7.783], [-3.837, 4.208, -7.722], [-15.39, 3.984, -7.8], [-17.317, 2.654, -7.738], [-13.45, 2.666, -7.672], [-1.995, 2.779, -7.633], [-9.528, 2.781, -7.586], [-11.498, 3.985, -7.582], [-0.021, 3.981, -7.584], [-13.479, 1.33, -5.75], [-9.583, 1.343, -5.742], [-5.765, 1.434, -5.822], [-1.944, 1.355, -5.763], [-17.291, 1.336, -5.781], [-11.535, 0.008, -5.747], [-7.65, 0.03, -5.763], [-3.875, 0.038, -5.755], [-0.0, 0.006, -5.751], [-15.388, -0.059, -5.833], [-11.539, 4.08, -3.846], [-7.693, 4.08, -3.846], [-3.846, 4.08, -3.846], [0.0, 4.08, -3.846], [-15.386, 4.08, -3.846], [-9.616, 2.72, -3.846], [-5.77, 2.72, -3.846], [-1.923, 2.72, -3.846], [-17.309, 2.72, -3.846], [-13.462, 2.72, -3.846], [-9.616, 1.36, -1.923], [-5.77, 1.36, -1.923], [-1.923, 1.36, -1.923], [-17.309, 1.36, -1.923], [-13.462, 1.36, -1.923], [-7.693, 0.0, -1.923], [-3.846, 0.0, -1.923], [-19.232, 0.0, -1.923], [-15.386, 0.0, -1.923], [-11.539, 0.0, -1.923], [-7.693, 4.08, 0.0], [-3.846, 4.08, 0.0], [0.0, 4.08, 0.0], [-15.386, 4.08, 0.0], [-11.539, 4.08, 0.0], [-5.77, 2.72, 0.0], [-1.923, 2.72, 0.0], [-17.309, 2.72, 0.0], [-13.462, 2.72, 0.0], [-9.616, 2.72, 0.0], [-5.77, 1.36, 1.923], [-1.923, 1.36, 1.923], [-17.309, 1.36, 1.923], [-13.462, 1.36, 1.923], [-9.616, 1.36, 1.923], [-3.846, 0.0, 1.923], [-19.232, 0.0, 1.923], [-15.386, 0.0, 1.923], [-11.539, 0.0, 1.923], [-7.693, 0.0, 1.923], [-3.846, 4.08, 3.846], [0.0, 4.08, 3.846], [-15.386, 4.08, 3.846], [-11.539, 4.08, 3.846], [-7.693, 4.08, 3.846], [-1.923, 2.72, 3.846], [-17.309, 2.72, 3.846], [-13.462, 2.72, 3.846], [-9.616, 2.72, 3.846], [-5.77, 2.72, 3.846], [-1.921, 1.338, 5.798], [-17.287, 1.346, 5.774], [-13.466, 1.424, 5.829], [-9.66, 1.354, 5.747], [-5.761, 1.323, 5.738], [0.003, -0.016, 5.773], [-15.356, 0.022, 5.772], [-11.582, 0.02, 5.773], [-7.717, 0.025, 5.723], [-3.831, -0.039, 5.788], [-7.744, 4.026, 7.554], [-19.225, 3.959, 7.625], [-5.8, 2.732, 7.603], [-9.693, 2.778, 7.606], [-3.828, 3.977, 7.68], [-17.243, 2.757, 7.662], [-15.383, 4.175, 7.741], [-11.544, 4.192, 7.756], [-1.92, 2.617, 7.795], [-13.458, 2.806, 7.809], [-5.788, 1.22, 9.355], [-7.772, 5.436, 9.354], [-19.156, 5.366, 9.438], [-9.504, 1.532, 9.54], [-3.94, 5.244, 9.622], [-17.419, 1.498, 9.616], [-1.971, 1.073, 9.656], [-15.455, 0.082, 9.704], [-11.368, 0.08, 9.737], [-13.431, 1.53, 9.827], [-15.822, 3.812, 11.416], [-8.439, 4.923, 11.554], [-8.663, 2.472, 11.558], [-5.744, 0.906, 11.627], [-13.292, 4.904, 11.55], [-18.431, 2.262, 11.623], [-18.496, 5.067, 11.662], [-10.715, 3.956, 11.746], [-1.391, 0.994, 11.965], [-3.616, 5.057, 12.07], [-13.277, 2.122, 12.223], [-3.586, 2.646, 12.43], [-16.01, 1.072, 12.498], [-6.171, 3.716, 12.684], [-10.643, 1.057, 13.114], [-1.157, 3.792, 13.305], [-7.69, 1.033, 13.266], [-17.416, 3.71, 13.318], [-14.686, 3.697, 13.604], [-5.014, 1.105, 13.893], [-12.1, 3.708, 13.854], [-2.472, 1.12, 14.137], [-18.722, 1.019, 14.158], [-9.05, 3.766, 14.109], [-13.539, 0.948, 14.645], [-3.9, 3.865, 14.894], [-16.205, 2.31, 15.314], [-16.209, 5.161, 15.314], [-6.588, 2.507, 15.415], [-6.59, 5.113, 15.419], [-8.859, 1.053, 15.593], [-18.458, 3.759, 15.662], [-1.445, 2.405, 16.046], [-11.1, 5.038, 15.843], [-1.443, 5.198, 16.044], [-11.095, 2.441, 15.847], [-4.132, 1.109, 16.631], [-13.752, 3.722, 16.445], [-18.2, 1.041, 17.249], [-8.621, 3.783, 17.191], [-5.586, 3.808, 17.331], [-15.184, 1.02, 17.224], [-2.988, 3.798, 17.716], [-12.604, 1.025, 17.553], [-0.372, 3.77, 18.072], [-10.032, 1.053, 17.944], [-7.017, 1.074, 18.061], [-16.606, 3.749, 18.031], [-1.831, 1.06, 18.793], [-11.491, 3.766, 18.651], [-4.513, 2.38, 19.372], [-14.143, 5.068, 19.273], [-4.51, 5.202, 19.373], [-14.141, 2.442, 19.275], [-16.368, 1.032, 19.612], [-6.774, 3.787, 19.61], [-18.617, 5.077, 19.963], [-9.048, 2.369, 19.867], [-18.614, 2.445, 19.966], [-9.042, 5.184, 19.872], [-2.048, 3.778, 20.585], [-11.703, 1.049, 20.475], [-16.155, 3.76, 21.199], [-6.544, 1.073, 21.169], [-3.511, 1.062, 21.285], [-13.154, 3.766, 21.189], [-0.937, 1.04, 21.681], [-10.589, 3.776, 21.554], [-17.573, 1.037, 21.996], [-7.976, 3.785, 21.901], [-4.926, 3.788, 22.024], [-14.549, 1.045, 22.006], [-19.018, 3.743, 22.771], [-9.423, 1.068, 22.641], [-2.446, 5.065, 23.376], [-12.081, 2.367, 23.266], [-2.44, 2.466, 23.367], [-12.078, 5.204, 23.272]]}, "structure_relaxed_in_r2scan": {"lattice_angstrom": [[0.0, 5.44, 0.0], [-19.232, 0.0, 0.0], [5.604, -0.048, 39.286]], "species": ["Re", "Re", "Re", "Re", "Re", "Re", "Sc", "Sc", "Sc", "Sc", "Re", "Re", "Re", "Re", "Re", "Re", "Sc", "Sc", "Sc", "Sc", "Si", "Si", "Si", "Si", "Si", "Si", "Sc", "Si", "Si", "Si", "Si", "Si", "Si", "Si", "Si", "Si", "Si", "Si", "Si", "Si", "Si", "Si", "Si", "Si", "Si", "Si", "Si", "Si", "Si", "Si", "Si", "Si", "Si", "Si", "Si", "Si", "Si", "Si", "Si", "Si", "Si", "Si", "Si", "Si", "Si", "Si", "Si", "Si", "Si", "Si", "Si", "Si", "Si", "Si", "Si", "Si", "Si", "Si", "Si", "Si", "Si", "Si", "Si", "Si", "Si", "Si", "Si", "Si", "Si", "Si", "Si", "Si", "Si", "Si", "Si", "Si", "Si", "Si", "Si", "Si", "Si", "Si", "Si", "Si", "Si", "Si", "Si", "Si", "Si", "Si", "Si", "Si", "Si", "Si", "Si", "Si", "Si", "Si", "Si", "Si", "Si", "Si", "Si", "Si", "Si", "Si", "Si", "Si", "Si", "Si", "Si", "Si", "Si", "Si", "Si", "Si", "Si", "Si", "Si", "Si", "Si", "Si", "Si", "Si", "Si", "Si", "Sc", "Si", "Si", "Si", "Si", "Re", "Si", "Si", "Sc", "Sc", "Sc", "Sc", "Re", "Re", "Re", "Re", "Re", "Re", "Sc", "Sc", "Sc", "Sc", "Re", "Re", "Re", "Re", "Re", "Re", "Re", "Re", "Re", "Re", "Sc", "Sc", "Sc", "Sc", "Re", "Re", "Re", "Re", "Re", "Re", "Sc", "Sc", "Sc", "Sc", "Re", "Re", "Re", "Re", "Re", "Re", "Re", "Re", "Re", "Re", "Sc", "Sc", "Sc", "Sc", "Re", "Re", "Re", "Re", "Re", "Re", "Sc", "Sc", "Sc", "Sc", "Re", "Re", "Re", "Re"], "cartesian_positions_angstrom": [[-0.638, 3.838, -15.616], [-10.264, 1.129, -15.608], [-12.515, 2.512, -15.399], [-12.507, 5.175, -15.425], [-2.89, 2.421, -15.294], [-2.889, 5.234, -15.288], [-15.202, 3.828, -14.859], [-5.572, 1.08, -14.65], [-10.047, 3.855, -14.147], [-0.393, 1.109, -14.103], [-16.611, 1.093, -13.916], [-7.046, 3.836, -13.865], [-14.033, 1.09, -13.772], [-4.401, 3.828, -13.67], [-11.365, 1.17, -13.273], [-1.719, 3.839, -13.231], [-17.961, 3.854, -13.287], [-8.47, 1.172, -13.181], [-12.825, 3.99, -12.809], [-3.116, 1.132, -12.517], [-15.388, 2.653, -12.295], [-5.819, 2.309, -12.182], [-15.421, 5.006, -12.195], [-17.83, 1.39, -11.81], [-8.374, 4.009, -11.76], [-0.626, 5.231, -11.627], [-5.865, 5.096, -11.626], [-10.6, 5.029, -11.585], [-0.755, 2.41, -11.553], [-13.171, 1.702, -11.587], [-10.456, 2.602, -11.518], [-3.444, 3.8, -11.404], [-5.771, 1.594, -9.804], [-7.807, 0.133, -9.723], [-15.382, 5.324, -9.752], [-3.798, 0.098, -9.693], [-1.826, 1.51, -9.613], [-17.319, 1.169, -9.545], [-9.694, 1.573, -9.497], [-11.378, 5.404, -9.388], [-13.416, 1.101, -9.416], [-0.078, 5.399, -9.37], [-7.685, 4.222, -7.744], [-5.785, 2.825, -7.776], [-3.862, 4.194, -7.732], [-15.393, 3.991, -7.798], [-17.317, 2.658, -7.727], [-13.448, 2.671, -7.682], [-2.018, 2.752, -7.646], [-9.523, 2.792, -7.557], [-11.496, 3.992, -7.583], [-0.039, 3.958, -7.594], [-13.481, 1.338, -5.755], [-9.586, 1.339, -5.734], [-5.766, 1.43, -5.816], [-1.948, 1.346, -5.764], [-17.294, 1.329, -5.782], [-11.542, 0.012, -5.749], [-7.65, 0.031, -5.758], [-3.88, 0.025, -5.761], [-0.003, -0.007, -5.764], [-15.385, -0.056, -5.834], [-11.539, 4.08, -3.846], [-7.693, 4.08, -3.846], [-3.846, 4.08, -3.846], [0.0, 4.08, -3.846], [-15.386, 4.08, -3.846], [-9.616, 2.72, -3.846], [-5.77, 2.72, -3.846], [-1.923, 2.72, -3.846], [-17.309, 2.72, -3.846], [-13.462, 2.72, -3.846], [-9.616, 1.36, -1.923], [-5.77, 1.36, -1.923], [-1.923, 1.36, -1.923], [-17.309, 1.36, -1.923], [-13.462, 1.36, -1.923], [-7.693, 0.0, -1.923], [-3.846, 0.0, -1.923], [-19.232, 0.0, -1.923], [-15.386, 0.0, -1.923], [-11.539, 0.0, -1.923], [-7.693, 4.08, 0.0], [-3.846, 4.08, 0.0], [0.0, 4.08, 0.0], [-15.386, 4.08, 0.0], [-11.539, 4.08, 0.0], [-5.77, 2.72, 0.0], [-1.923, 2.72, 0.0], [-17.309, 2.72, 0.0], [-13.462, 2.72, 0.0], [-9.616, 2.72, 0.0], [-5.77, 1.36, 1.923], [-1.923, 1.36, 1.923], [-17.309, 1.36, 1.923], [-13.462, 1.36, 1.923], [-9.616, 1.36, 1.923], [-3.846, 0.0, 1.923], [-19.232, 0.0, 1.923], [-15.386, 0.0, 1.923], [-11.539, 0.0, 1.923], [-7.693, 0.0, 1.923], [-3.846, 4.08, 3.846], [0.0, 4.08, 3.846], [-15.386, 4.08, 3.846], [-11.539, 4.08, 3.846], [-7.693, 4.08, 3.846], [-1.923, 2.72, 3.846], [-17.309, 2.72, 3.846], [-13.462, 2.72, 3.846], [-9.616, 2.72, 3.846], [-5.77, 2.72, 3.846], [-1.921, 1.328, 5.785], [-17.279, 1.344, 5.771], [-13.457, 1.422, 5.824], [-9.648, 1.355, 5.747], [-5.756, 1.335, 5.75], [0.011, -0.016, 5.77], [-15.346, 0.016, 5.775], [-11.571, 0.022, 5.77], [-7.703, 0.027, 5.728], [-3.835, -0.044, 5.798], [-7.734, 4.034, 7.565], [-19.201, 3.949, 7.606], [-5.791, 2.733, 7.627], [-9.682, 2.787, 7.597], [-3.822, 3.995, 7.708], [-17.217, 2.743, 7.666], [-15.361, 4.176, 7.752], [-11.535, 4.202, 7.758], [-1.91, 2.635, 7.75], [-13.437, 2.8, 7.8], [-5.765, 1.21, 9.379], [-7.779, 5.435, 9.381], [-19.168, 5.362, 9.41], [-9.511, 1.544, 9.536], [-3.904, 5.247, 9.66], [-17.425, 1.47, 9.619], [-1.959, 1.104, 9.578], [-15.433, 0.065, 9.73], [-11.398, 0.104, 9.74], [-13.447, 1.562, 9.841], [-15.761, 3.759, 11.442], [-8.499, 4.908, 11.568], [-8.717, 2.483, 11.588], [-5.849, 0.933, 11.668], [-13.306, 5.0, 11.632], [-18.454, 2.24, 11.62], [-18.562, 5.11, 11.662], [-10.763, 3.957, 11.807], [-1.449, 0.992, 11.924], [-3.737, 5.048, 12.123], [-13.338, 2.218, 12.228], [-3.667, 2.694, 12.457], [-16.064, 1.041, 12.563], [-6.257, 3.727, 12.753], [-10.688, 1.084, 13.222], [-1.192, 3.775, 13.364], [-7.752, 1.02, 13.294], [-17.469, 3.73, 13.271], [-14.77, 3.736, 13.694], [-5.082, 1.115, 13.935], [-12.11, 3.754, 13.892], [-2.523, 1.108, 14.125], [-18.762, 1.028, 14.18], [-9.092, 3.79, 14.177], [-13.583, 0.994, 14.686], [-3.945, 3.884, 14.953], [-16.255, 2.348, 15.348], [-16.26, 5.147, 15.333], [-6.665, 2.489, 15.448], [-6.64, 5.136, 15.464], [-8.895, 1.069, 15.655], [-18.484, 3.781, 15.685], [-1.467, 2.42, 16.093], [-11.144, 5.07, 15.902], [-1.482, 5.229, 16.069], [-11.131, 2.447, 15.923], [-4.163, 1.12, 16.711], [-13.804, 3.746, 16.526], [-18.242, 1.054, 17.31], [-8.68, 3.791, 17.268], [-5.613, 3.818, 17.37], [-15.235, 1.032, 17.261], [-2.989, 3.813, 17.748], [-12.645, 1.043, 17.588], [-0.372, 3.793, 18.129], [-10.052, 1.058, 18.031], [-7.03, 1.084, 18.108], [-16.616, 3.763, 18.073], [-1.799, 1.074, 18.843], [-11.483, 3.774, 18.708], [-4.52, 2.408, 19.398], [-14.161, 5.091, 19.31], [-4.521, 5.206, 19.405], [-14.156, 2.448, 19.316], [-16.374, 1.059, 19.667], [-6.784, 3.797, 19.67], [-18.596, 5.103, 20.037], [-9.04, 2.389, 19.96], [-18.603, 2.459, 20.035], [-9.042, 5.191, 19.948], [-2.059, 3.79, 20.63], [-11.737, 1.057, 20.523], [-16.146, 3.773, 21.276], [-6.538, 1.075, 21.244], [-3.502, 1.074, 21.304], [-13.164, 3.781, 21.227], [-0.898, 1.059, 21.75], [-10.575, 3.787, 21.63], [-17.533, 1.054, 22.068], [-7.948, 3.79, 21.989], [-4.881, 3.798, 22.063], [-14.52, 1.056, 22.05], [-18.965, 3.772, 22.797], [-9.396, 1.062, 22.685], [-2.402, 5.099, 23.419], [-12.062, 2.372, 23.308], [-2.41, 2.471, 23.398], [-12.046, 5.221, 23.33]]}}, {"contact_face": "(0001)", "contact_strains_percent": [5.5, 3.3], "area_angstrom2": 104.6, "formula": "Re52Sc36Si130", "electron_barrier_eV": 0.2, "hole_barrier_eV": 0.92, "interface_energy_J_per_m2": 0.05, "k_mesh": [6, 2, 1], "largest_force_eV_per_angstrom": 0.053, "relaxation_settled": true, "thickest_mixed_layer_angstrom": 0.8, "contact_atoms": 88, "contact_atoms_over_3.6_angstrom_from_the_semiconductors": 60, "structure_from_the_learned_potential": {"lattice_angstrom": [[0.0, 5.44, 0.0], [-19.232, 0.0, 0.0], [-7.713, -0.013, 39.511]], "species": ["Re", "Re", "Re", "Re", "Re", "Re", "Re", "Re", "Re", "Re", "Re", "Re", "Sc", "Sc", "Sc", "Sc", "Re", "Re", "Re", "Re", "Sc", "Sc", "Sc", "Sc", "Si", "Si", "Si", "Si", "Si", "Si", "Si", "Si", "Si", "Si", "Sc", "Sc", "Si", "Si", "Si", "Si", "Si", "Si", "Si", "Si", "Si", "Si", "Si", "Si", "Si", "Si", "Si", "Si", "Si", "Si", "Si", "Si", "Si", "Si", "Si", "Si", "Si", "Si", "Si", "Si", "Si", "Si", "Si", "Si", "Si", "Si", "Si", "Si", "Si", "Si", "Si", "Si", "Si", "Si", "Si", "Si", "Si", "Si", "Si", "Si", "Si", "Si", "Si", "Si", "Si", "Si", "Si", "Si", "Si", "Si", "Si", "Si", "Si", "Si", "Si", "Si", "Si", "Si", "Si", "Si", "Si", "Si", "Si", "Si", "Si", "Si", "Si", "Si", "Si", "Si", "Si", "Si", "Si", "Si", "Si", "Si", "Si", "Si", "Si", "Si", "Si", "Si", "Si", "Si", "Si", "Si", "Si", "Si", "Si", "Si", "Si", "Si", "Si", "Si", "Si", "Si", "Si", "Si", "Si", "Si", "Si", "Si", "Sc", "Sc", "Si", "Si", "Si", "Si", "Si", "Si", "Si", "Si", "Si", "Si", "Sc", "Sc", "Sc", "Sc", "Re", "Re", "Re", "Re", "Sc", "Sc", "Sc", "Sc", "Re", "Re", "Re", "Re", "Re", "Re", "Re", "Re", "Re", "Re", "Re", "Re", "Sc", "Sc", "Sc", "Sc", "Re", "Re", "Re", "Re", "Sc", "Sc", "Sc", "Sc", "Re", "Re", "Re", "Re", "Re", "Re", "Re", "Re", "Re", "Re", "Re", "Re", "Sc", "Sc", "Sc", "Sc", "Re", "Re", "Re", "Re", "Sc", "Sc", "Sc", "Sc"], "cartesian_positions_angstrom": [[-10.866, 2.21, -15.641], [-1.246, 4.603, -15.65], [-10.867, 4.822, -15.645], [-1.257, 1.988, -15.636], [-8.522, 3.482, -15.623], [-18.144, 3.337, -15.623], [-13.361, 0.787, -15.619], [-3.746, 0.595, -15.62], [-6.031, 1.95, -15.618], [-15.654, 4.867, -15.609], [-15.662, 2.021, -15.587], [-6.046, 4.795, -15.586], [-18.089, 0.514, -14.148], [-8.467, 0.865, -14.146], [-13.266, 3.521, -14.134], [-3.649, 3.301, -14.136], [-16.425, 3.341, -13.545], [-6.811, 3.481, -13.543], [-11.737, 0.799, -13.492], [-2.121, 0.588, -13.488], [-10.116, 3.583, -13.146], [-0.5, 3.239, -13.142], [-5.231, 0.601, -12.988], [-14.843, 0.778, -12.99], [-9.942, 1.044, -11.908], [-0.324, 0.34, -11.907], [-17.498, 1.862, -11.873], [-7.885, 4.96, -11.871], [-14.755, 3.674, -11.739], [-5.142, 3.145, -11.742], [-12.554, 2.254, -11.708], [-2.942, 4.569, -11.711], [-12.413, 4.689, -11.696], [-2.807, 2.131, -11.693], [-7.72, 2.354, -11.097], [-17.332, 4.469, -11.1], [-5.629, 1.345, -9.697], [-15.244, 0.028, -9.696], [-13.35, 1.459, -9.61], [-3.733, 5.358, -9.61], [-17.217, 1.483, -9.564], [-7.599, 5.336, -9.563], [-9.667, 1.05, -9.505], [-11.675, 5.28, -9.506], [-0.052, 0.326, -9.504], [-2.058, 1.536, -9.507], [-9.638, 2.641, -7.74], [-0.02, 4.169, -7.742], [-5.712, 2.633, -7.708], [-15.327, 4.179, -7.706], [-13.501, 2.719, -7.65], [-3.886, 4.095, -7.652], [-17.272, 2.864, -7.688], [-7.658, 3.946, -7.69], [-1.945, 2.833, -7.616], [-11.559, 3.979, -7.617], [-13.464, 1.343, -5.754], [-9.6, 1.331, -5.778], [-5.778, 1.335, -5.758], [-1.917, 1.376, -5.765], [-17.302, 1.41, -5.795], [-11.532, -0.011, -5.762], [-7.688, -0.046, -5.792], [-3.851, 0.023, -5.751], [0.016, 0.036, -5.776], [-15.392, 0.032, -5.755], [-11.539, 4.08, -3.846], [-7.693, 4.08, -3.846], [-3.846, 4.08, -3.846], [0.0, 4.08, -3.846], [-15.386, 4.08, -3.846], [-9.616, 2.72, -3.846], [-5.77, 2.72, -3.846], [-1.923, 2.72, -3.846], [-17.309, 2.72, -3.846], [-13.462, 2.72, -3.846], [-9.616, 1.36, -1.923], [-5.77, 1.36, -1.923], [-1.923, 1.36, -1.923], [-17.309, 1.36, -1.923], [-13.462, 1.36, -1.923], [-7.693, 0.0, -1.923], [-3.846, 0.0, -1.923], [-19.232, 0.0, -1.923], [-15.386, 0.0, -1.923], [-11.539, 0.0, -1.923], [-7.693, 4.08, 0.0], [-3.846, 4.08, 0.0], [0.0, 4.08, 0.0], [-15.386, 4.08, 0.0], [-11.539, 4.08, 0.0], [-5.77, 2.72, 0.0], [-1.923, 2.72, 0.0], [-17.309, 2.72, 0.0], [-13.462, 2.72, 0.0], [-9.616, 2.72, 0.0], [-5.77, 1.36, 1.923], [-1.923, 1.36, 1.923], [-17.309, 1.36, 1.923], [-13.462, 1.36, 1.923], [-9.616, 1.36, 1.923], [-3.846, 0.0, 1.923], [-19.232, 0.0, 1.923], [-15.386, 0.0, 1.923], [-11.539, 0.0, 1.923], [-7.693, 0.0, 1.923], [-3.846, 4.08, 3.846], [0.0, 4.08, 3.846], [-15.386, 4.08, 3.846], [-11.539, 4.08, 3.846], [-7.693, 4.08, 3.846], [-1.923, 2.72, 3.846], [-17.309, 2.72, 3.846], [-13.462, 2.72, 3.846], [-9.616, 2.72, 3.846], [-5.77, 2.72, 3.846], [-1.933, 1.337, 5.751], [-17.301, 1.326, 5.777], [-13.478, 1.33, 5.754], [-9.617, 1.372, 5.763], [-5.769, 1.406, 5.793], [-0.001, -0.016, 5.764], [-15.388, -0.05, 5.792], [-11.551, 0.019, 5.752], [-7.684, 0.031, 5.778], [-3.86, 0.026, 5.757], [-0.034, 3.966, 7.614], [-9.653, 2.825, 7.615], [-15.362, 3.934, 7.684], [-5.747, 2.858, 7.689], [-11.594, 4.084, 7.647], [-1.976, 2.708, 7.649], [-3.8, 4.17, 7.708], [-13.418, 2.62, 7.707], [-7.728, 4.159, 7.741], [-17.342, 2.631, 7.744], [-7.764, 0.318, 9.498], [-0.154, 5.262, 9.503], [-9.772, 1.523, 9.503], [-17.377, 1.029, 9.501], [-15.308, 5.318, 9.556], [-5.692, 1.465, 9.557], [-11.444, 5.338, 9.609], [-1.825, 1.447, 9.608], [-3.72, 0.021, 9.695], [-13.338, 1.323, 9.69], [-5.809, 4.433, 11.075], [-15.429, 2.34, 11.08], [-10.514, 2.115, 11.69], [-0.892, 4.665, 11.691], [-10.642, 4.549, 11.704], [-1.024, 2.232, 11.704], [-12.851, 3.133, 11.735], [-3.234, 3.648, 11.737], [-15.594, 4.941, 11.865], [-5.982, 1.835, 11.867], [-8.028, 0.312, 11.898], [-17.648, 1.026, 11.9], [-3.322, 0.757, 12.975], [-12.938, 0.584, 12.978], [-8.204, 3.214, 13.133], [-17.824, 3.567, 13.136], [-9.826, 0.564, 13.48], [-0.211, 0.772, 13.483], [-4.903, 3.313, 13.533], [-14.517, 3.463, 13.534], [-11.358, 3.283, 14.126], [-1.743, 3.494, 14.127], [-16.173, 0.85, 14.138], [-6.56, 0.486, 14.14], [-13.756, 4.778, 15.576], [-4.137, 1.999, 15.576], [-13.739, 1.933, 15.607], [-11.454, 0.578, 15.613], [-4.129, 4.844, 15.607], [-1.837, 0.765, 15.613], [-6.62, 3.315, 15.616], [-16.234, 3.465, 15.618], [-18.573, 4.803, 15.633], [-8.962, 1.97, 15.635], [-8.954, 4.586, 15.637], [-18.574, 2.187, 15.642], [-6.581, 0.591, 17.189], [-1.74, 3.469, 17.18], [-16.196, 0.747, 17.189], [-11.357, 3.312, 17.18], [-4.944, 3.348, 17.637], [-0.173, 0.757, 17.7], [-14.563, 3.429, 17.643], [-9.788, 0.578, 17.702], [-3.368, 0.666, 18.174], [-17.761, 3.479, 18.167], [-12.984, 0.678, 18.174], [-8.142, 3.303, 18.166], [-5.772, 1.926, 19.749], [-0.98, 4.732, 19.75], [-15.394, 2.032, 19.75], [-10.598, 4.65, 19.749], [-5.766, 4.748, 19.755], [-0.976, 2.128, 19.754], [-15.382, 4.856, 19.755], [-10.58, 2.051, 19.754], [-8.089, 0.601, 19.754], [-3.302, 3.381, 19.753], [-17.708, 0.755, 19.756], [-12.916, 3.416, 19.753], [-3.372, 0.668, 21.33], [-17.763, 3.482, 21.34], [-12.987, 0.679, 21.329], [-8.145, 3.304, 21.338], [-4.947, 3.35, 21.864], [-0.173, 0.758, 21.804], [-14.564, 3.428, 21.858], [-9.789, 0.579, 21.798], [-6.584, 0.595, 22.314], [-1.745, 3.472, 22.325], [-16.197, 0.749, 22.317], [-11.362, 3.314, 22.323]]}, "structure_relaxed_in_r2scan": {"lattice_angstrom": [[0.0, 5.44, 0.0], [-19.232, 0.0, 0.0], [-7.679, -0.003, 39.538]], "species": ["Re", "Re", "Re", "Re", "Re", "Re", "Re", "Re", "Re", "Re", "Re", "Re", "Sc", "Sc", "Sc", "Sc", "Re", "Re", "Re", "Re", "Sc", "Sc", "Sc", "Sc", "Si", "Si", "Si", "Si", "Si", "Si", "Si", "Si", "Si", "Si", "Sc", "Sc", "Si", "Si", "Si", "Si", "Si", "Si", "Si", "Si", "Si", "Si", "Si", "Si", "Si", "Si", "Si", "Si", "Si", "Si", "Si", "Si", "Si", "Si", "Si", "Si", "Si", "Si", "Si", "Si", "Si", "Si", "Si", "Si", "Si", "Si", "Si", "Si", "Si", "Si", "Si", "Si", "Si", "Si", "Si", "Si", "Si", "Si", "Si", "Si", "Si", "Si", "Si", "Si", "Si", "Si", "Si", "Si", "Si", "Si", "Si", "Si", "Si", "Si", "Si", "Si", "Si", "Si", "Si", "Si", "Si", "Si", "Si", "Si", "Si", "Si", "Si", "Si", "Si", "Si", "Si", "Si", "Si", "Si", "Si", "Si", "Si", "Si", "Si", "Si", "Si", "Si", "Si", "Si", "Si", "Si", "Si", "Si", "Si", "Si", "Si", "Si", "Si", "Si", "Si", "Si", "Si", "Si", "Si", "Si", "Si", "Si", "Sc", "Sc", "Si", "Si", "Si", "Si", "Si", "Si", "Si", "Si", "Si", "Si", "Sc", "Sc", "Sc", "Sc", "Re", "Re", "Re", "Re", "Sc", "Sc", "Sc", "Sc", "Re", "Re", "Re", "Re", "Re", "Re", "Re", "Re", "Re", "Re", "Re", "Re", "Sc", "Sc", "Sc", "Sc", "Re", "Re", "Re", "Re", "Sc", "Sc", "Sc", "Sc", "Re", "Re", "Re", "Re", "Re", "Re", "Re", "Re", "Re", "Re", "Re", "Re", "Sc", "Sc", "Sc", "Sc", "Re", "Re", "Re", "Re", "Sc", "Sc", "Sc", "Sc"], "cartesian_positions_angstrom": [[-10.932, 2.157, -15.639], [-1.315, 4.644, -15.64], [-10.908, 4.764, -15.641], [-1.293, 2.038, -15.64], [-8.59, 3.479, -15.629], [-18.205, 3.324, -15.629], [-13.409, 0.727, -15.654], [-3.794, 0.636, -15.654], [-6.098, 1.993, -15.648], [-15.714, 4.81, -15.648], [-15.693, 1.977, -15.647], [-6.077, 4.825, -15.648], [-18.113, 0.53, -14.174], [-8.496, 0.833, -14.174], [-13.363, 3.488, -14.176], [-3.747, 3.315, -14.177], [-16.503, 3.384, -13.588], [-6.887, 3.42, -13.588], [-11.811, 0.802, -13.501], [-2.195, 0.562, -13.502], [-10.204, 3.526, -13.117], [-0.588, 3.279, -13.117], [-5.329, 0.576, -13.071], [-14.945, 0.787, -13.071], [-9.993, 0.932, -11.927], [-0.378, 0.434, -11.928], [-17.567, 1.918, -11.879], [-7.95, 4.886, -11.88], [-14.835, 3.682, -11.746], [-5.219, 3.122, -11.747], [-12.707, 2.256, -11.71], [-3.091, 4.547, -11.71], [-12.517, 4.669, -11.7], [-2.9, 2.133, -11.7], [-7.774, 2.264, -11.129], [-17.391, 4.542, -11.133], [-5.622, 1.392, -9.699], [-15.239, -0.03, -9.699], [-13.366, 1.422, -9.586], [-3.75, 5.38, -9.585], [-17.21, 1.47, -9.603], [-7.593, 5.332, -9.602], [-9.689, 1.03, -9.511], [-11.687, 5.248, -9.526], [-0.074, 0.331, -9.51], [-2.07, 1.553, -9.527], [-9.639, 2.642, -7.759], [-0.024, 4.155, -7.762], [-5.729, 2.654, -7.696], [-15.346, 4.144, -7.698], [-13.513, 2.691, -7.635], [-3.896, 4.106, -7.636], [-17.289, 2.825, -7.697], [-7.672, 3.974, -7.698], [-1.956, 2.836, -7.626], [-11.572, 3.961, -7.627], [-13.469, 1.325, -5.742], [-9.604, 1.337, -5.785], [-5.781, 1.341, -5.756], [-1.911, 1.381, -5.773], [-17.31, 1.401, -5.79], [-11.531, -0.021, -5.774], [-7.691, -0.04, -5.791], [-3.847, 0.032, -5.743], [0.012, 0.019, -5.788], [-15.403, 0.017, -5.758], [-11.539, 4.08, -3.846], [-7.693, 4.08, -3.846], [-3.846, 4.08, -3.846], [0.0, 4.08, -3.846], [-15.386, 4.08, -3.846], [-9.616, 2.72, -3.846], [-5.77, 2.72, -3.846], [-1.923, 2.72, -3.846], [-17.309, 2.72, -3.846], [-13.462, 2.72, -3.846], [-9.616, 1.36, -1.923], [-5.77, 1.36, -1.923], [-1.923, 1.36, -1.923], [-17.309, 1.36, -1.923], [-13.462, 1.36, -1.923], [-7.693, 0.0, -1.923], [-3.846, 0.0, -1.923], [-19.232, 0.0, -1.923], [-15.386, 0.0, -1.923], [-11.539, 0.0, -1.923], [-7.693, 4.08, 0.0], [-3.846, 4.08, 0.0], [0.0, 4.08, 0.0], [-15.386, 4.08, 0.0], [-11.539, 4.08, 0.0], [-5.77, 2.72, 0.0], [-1.923, 2.72, 0.0], [-17.309, 2.72, 0.0], [-13.462, 2.72, 0.0], [-9.616, 2.72, 0.0], [-5.77, 1.36, 1.923], [-1.923, 1.36, 1.923], [-17.309, 1.36, 1.923], [-13.462, 1.36, 1.923], [-9.616, 1.36, 1.923], [-3.846, 0.0, 1.923], [-19.232, 0.0, 1.923], [-15.386, 0.0, 1.923], [-11.539, 0.0, 1.923], [-7.693, 0.0, 1.923], [-3.846, 4.08, 3.846], [0.0, 4.08, 3.846], [-15.386, 4.08, 3.846], [-11.539, 4.08, 3.846], [-7.693, 4.08, 3.846], [-1.923, 2.72, 3.846], [-17.309, 2.72, 3.846], [-13.462, 2.72, 3.846], [-9.616, 2.72, 3.846], [-5.77, 2.72, 3.846], [-1.928, 1.324, 5.743], [-17.294, 1.334, 5.786], [-13.471, 1.34, 5.757], [-9.603, 1.381, 5.774], [-5.771, 1.401, 5.791], [0.01, -0.021, 5.775], [-15.381, -0.043, 5.792], [-11.538, 0.032, 5.744], [-7.681, 0.02, 5.788], [-3.863, 0.018, 5.758], [-0.033, 3.961, 7.628], [-9.648, 2.837, 7.628], [-15.364, 3.972, 7.699], [-5.749, 2.826, 7.699], [-11.588, 4.106, 7.637], [-1.973, 2.69, 7.637], [-3.805, 4.145, 7.699], [-13.42, 2.653, 7.697], [-7.715, 4.156, 7.763], [-17.332, 2.64, 7.761], [-7.763, 0.331, 9.513], [-0.145, 5.247, 9.528], [-9.761, 1.552, 9.528], [-17.379, 1.027, 9.514], [-15.281, 5.33, 9.604], [-5.665, 1.469, 9.605], [-11.44, 5.378, 9.588], [-1.824, 1.42, 9.588], [-3.696, -0.031, 9.701], [-13.311, 1.391, 9.701], [-5.845, 4.535, 11.13], [-15.462, 2.26, 11.132], [-10.587, 2.131, 11.702], [-0.971, 4.666, 11.702], [-10.777, 4.544, 11.712], [-1.159, 2.253, 11.713], [-12.905, 3.118, 11.749], [-3.288, 3.678, 11.749], [-15.636, 4.882, 11.882], [-6.02, 1.914, 11.883], [-8.062, 0.428, 11.93], [-17.679, 0.928, 11.931], [-3.398, 0.783, 13.072], [-13.014, 0.573, 13.073], [-8.272, 3.274, 13.119], [-17.889, 3.523, 13.12], [-9.88, 0.559, 13.505], [-0.265, 0.797, 13.505], [-4.956, 3.379, 13.591], [-14.572, 3.417, 13.591], [-11.432, 3.312, 14.179], [-1.816, 3.484, 14.179], [-16.18, 0.832, 14.176], [-6.564, 0.524, 14.177], [-13.761, 4.822, 15.65], [-4.143, 1.974, 15.65], [-13.781, 1.989, 15.651], [-11.476, 0.633, 15.656], [-4.164, 4.807, 15.651], [-1.859, 0.724, 15.656], [-6.656, 3.32, 15.632], [-16.273, 3.476, 15.632], [-18.592, 4.762, 15.644], [-8.976, 2.034, 15.643], [-8.999, 4.641, 15.642], [-18.614, 2.155, 15.643], [-6.6, 0.642, 17.206], [-1.792, 3.426, 17.208], [-16.217, 0.715, 17.206], [-11.408, 3.371, 17.208], [-5.01, 3.389, 17.69], [-0.192, 0.724, 17.683], [-14.626, 3.407, 17.691], [-9.809, 0.633, 17.682], [-3.396, 0.69, 18.227], [-17.832, 3.439, 18.218], [-13.012, 0.667, 18.226], [-8.215, 3.358, 18.218], [-5.839, 1.964, 19.77], [-1.018, 4.744, 19.77], [-15.464, 1.991, 19.77], [-10.659, 4.652, 19.77], [-5.847, 4.805, 19.771], [-1.043, 2.144, 19.771], [-15.454, 4.832, 19.771], [-10.634, 2.052, 19.77], [-8.169, 0.638, 19.77], [-3.353, 3.4, 19.77], [-17.784, 0.719, 19.771], [-12.968, 3.396, 19.77], [-3.395, 0.69, 21.314], [-17.83, 3.438, 21.323], [-13.011, 0.666, 21.314], [-8.214, 3.358, 21.322], [-5.007, 3.389, 21.85], [-0.19, 0.723, 21.858], [-14.623, 3.407, 21.85], [-9.806, 0.632, 21.858], [-6.598, 0.642, 22.334], [-1.79, 3.425, 22.333], [-16.214, 0.714, 22.334], [-11.406, 3.371, 22.333]]}}], "notes_on_the_results": {"notes": ["the search could add or remove atoms at the chemical potentials given, as if from a reservoir, and the interface energy includes what that gained; had the two crystals been their only source, with pure elements left over, the same cells would give 0.50 J/m², or less if those elements reacted in turn"]}, "run_times": ["structure search with the learned potential PET-MAD, 2 runs (218 to 220 atoms): 1,310 to 1,393 s each on 16 vCPUs (AMD EPYC).", "r²SCAN relaxation in our DFT code, 2 runs (218 to 220 atoms): 489 to 717 s each on 60 vCPUs (AMD EPYC, Intel Xeon).", "r²SCAN single point in our DFT code (220 atoms): 568 s on 60 vCPUs (AMD EPYC).", "r²SCAN single point in our DFT code (218 atoms): 234 s on 60 vCPUs (AMD EPYC)."]}